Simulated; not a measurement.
{"formula": "BaCuB2O5", "space_group": "C2", "property": "the electronic and static permittivities, Born charges and optical vibrations at Γ", "method": {"name": "the dielectric response, starting from the crystal as relaxed in r²SCAN0", "program": "our DFT code", "run_in": "PBEsol+U", "as_run": ["Perturbation theory here doesn't take r²SCAN0 with spin, so the crystal was relaxed again in PBEsol+U, with a U of 7 eV on Cu. Its cell is then the same size, and its gap on the k-mesh is 1.79 eV."], "in_general": "Perturbation theory gives the electronic permittivity and Born charges, without dispersion corrections. Where it can't take the ground state's functional, the crystal is relaxed in another. Harmonic vibrations give the ions' part. Against measurements, r²SCAN's electronic permittivity was typically 5% off (HSE06's 2%), at worst 31% high or 66% low, and the top frequency 3%. Across 120 crystals, r²SCAN's static permittivity was typically 4% off below 20, and 21% above. Our DFT code gives the electrons' response and force constants. A repeat uses VASP. Our own scripts take slopes where VASP gives only forces or Berry phases, impose symmetry and sum rules, find the modes, and apply Gonze and Lee's formulas.", "caveats": ["In our tests on other crystals, without a U, PBEsol's electronic permittivity was typically 10% above measurement, and more at narrow gaps."]}, "notes": ["Our DFT code calculated the response to a field and the vibrations at Γ by perturbation theory in PBEsol+U, for the relaxed crystal, in its magnetic order."], "structure": {"cell": {"a": 6.461, "b": 9.133, "c": 3.985, "beta": 96.09}, "sites": [["Ba", "2a", 0, 0, 0], ["Cu", "2b", 0, 0.5897, 0.5], ["B", "4c", 0.1793, 0.3044, 0.404], ["O", "2b", 0, 0.2351, 0.5], ["O", "4c", 0.1874, 0.7234, 0.7544], ["O", "4c", 0.2144, 0.4481, 0.4679]], "relaxed_in": "r²SCAN0", "starting_structure": "a measured one from the Crystallography Open Database"}, "values": {"electronic_permittivity": 3.47, "static_permittivity": 8.6, "refractive_index": 1.864, "birefringence": 0.313, "lowest_optical_vibration_at_Γ_in_cm⁻¹": 90, "highest_vibration_at_Γ_without_the_longitudinal_shift_in_cm⁻¹": 1335, "highest_vibration_at_Γ_with_the_longitudinal_shift_in_cm⁻¹": 1438}, "notes_on_the_results": {"notes": ["Perturbation theory here doesn't take r²SCAN0 with spin, so the crystal was relaxed again in PBEsol+U, with a U of 7 eV on Cu. Its cell is then the same size, and its gap on the k-mesh is 1.79 eV. In our tests on other crystals, without a U, PBEsol's electronic permittivity was typically 10% above measurement, and more at narrow gaps.", "Electronic permittivity ε∞, with the ions held: 3.98 along b, and from 2.83 to 3.61 in the plane of a and c, with a mean of 3.47. Well below the gap and above the vibrations, the mean gives a refractive index of 1.864, and the birefringence is 0.313.", "Born charges in e, as means over directions: Ba +2.71 (principal values +2.50, +2.65 and +2.97), Cu +1.88 (principal values +0.90, +2.37 and +2.37), B +2.10 (principal values +0.42, +2.64 and +3.24), O1 −1.69 (principal values −2.80, −1.56 and −0.73), O2 −1.83 (principal values −2.87, −1.41 and −1.20), O3 −1.72 (principal values −2.49, −1.56 and −1.11).", "Static permittivity, with the ions free and the cell held: 10.6 along b, and from 6.79 to 8.37 in the plane of a and c, with a mean of 8.57. Of the 5.10 that the ions add to the mean, 1.35 comes from the vibration at 90 cm⁻¹ (kinetic energy 53% Ba, 24% Cu and 19% O), 0.64 from that at 127 cm⁻¹ (36% O, 31% Ba and 26% Cu) and 0.49 from that at 195 cm⁻¹ (81% O and 11% Cu). The polar vibrations' mean frequency, weighted by what each adds and taken over inverse squares, is 130 cm⁻¹.", "Optical vibrations at Γ, without the longitudinal shift, run from 90 to 1335 cm⁻¹, and number 24. The lowest one's kinetic energy is 53% Ba, 24% Cu and 19% O, and the highest one's 75% B and 25% O. With the field that a long polar wave brings, the highest frequency in any direction is 1438 cm⁻¹."]}, "run_times": {"this_calculation": ["Our DFT code, PBEsol+U single point, 5 runs (9 atoms, spin-polarised): from 9 s (40 k-points, light settings) to 75 s (324 k-points) on 4 vCPUs (Intel Xeon), summing to 2.4 min.", "Our DFT code, PBEsol+U search for the lowest filling of the orbitals, 2 runs (9 atoms, 24 k-points, spin-polarised, light settings): 6 to 9 s each on 4 vCPUs (Intel Xeon).", "Our DFT code, PBEsol+U relaxation (9 atoms, 80 k-points, spin-polarised, 9 steps): 2.4 min on 4 vCPUs (Intel Xeon).", "Our DFT code, PBEsol+U single point with band energies (9 atoms, 324 k-points, bands at 174 k-points, spin-polarised): 13 s on 16 vCPUs (AMD EPYC).", "Our DFT code, PBEsol+U single point with band energies, 2 runs (9 atoms, 324 k-points, spin-polarised): 72 s (bands at 41 k-points) and 74 s (bands at 15 k-points) on 4 vCPUs (Intel Xeon).", "Our DFT code, PBEsol+U DFPT Γ-point phonons, permittivity and Born charges with their ground state (9 atoms, 120 k-points, 480-point k-mesh for the field's response in a reduced basis, spin-polarised): 3.5 min on 16 vCPUs (Intel Xeon).", "Together these used 90 vCPU-minutes."]}}